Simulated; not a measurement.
{"formula": "Rb3Cl2F", "space_group": "Immm", "property": "spin–orbit splittings at the band edges", "method": {"name": "r²SCAN with spin–orbit coupling", "program": "dft", "known_error": "In our tests on 11 semiconductors with no atom heavier than tellurium, r²SCAN's split-off energies were typically 5% under the measured ones (in Carrier and Wei, arXiv:cond-mat/0403409), while its gaps are usually too narrow, and its spin splittings have had only one test against measurement (Sakano et al., arXiv:1205.3005)."}, "notes": ["The bands, and so the gap, were made self-consistent with spin–orbit coupling, with no atom moved.", "The crystal has an inversion, which with time reversal keeps every level twofold, so no band's spins are split.", "The remaining notes are on the crystal's structure and ground state.", "The gap of a halide in r²SCAN+rVV10 is typically 25 to 35% too narrow, by our tests."], "caution": "Some of these results are doubtful; see the notes after them.", "values": {"r²SCAN_gap_without_the_coupling_eV": 5.56, "r²SCAN_gap_with_the_coupling_eV": 5.53, "valence_top_at": "Γ", "conduction_bottom_at": "Γ", "valence_spin_splitting_meV": 0, "valence_spin_splitting_coefficient_α_eV_Å": 0, "conduction_spin_splitting_meV": 0, "conduction_spin_splitting_coefficient_α_eV_Å": 0}, "structure": {"cell": {"a": 4.33, "b": 6.325, "c": 13.302}, "sites": [["Rb", "2a", 0, 0, 0], ["Rb", "4i", 0, 0, 0.3592], ["Cl", "4j", 0.5, 0, 0.1747], ["F", "2d", 0.5, 0, 0.5]], "relaxed_in": "r²SCAN+rVV10", "starting_structure": "a calculated one from the Alexandria database"}, "ground_state": {"method": "r²SCAN+rVV10", "program": "dft", "energy_above_hull_meV_per_atom": 49, "magnetic_order": "none"}, "notes_on_the_results": {"notes": ["Without the coupling, the valence edge at Γ has three levels within 211 meV. With it, the second pair of levels there lies 65 meV lower than the first, and the third 258 meV lower. The closest fit to one threefold level has a split-off energy of 119 meV. That doesn't count as a value, since without the coupling another level lies only 88 meV beyond them, and may be among those pairs.", "Without the coupling, the conduction edge isn't a threefold level that lies clear of the other bands, so it gets no split-off energy."]}, "run_times": {"this_property": ["r²SCAN single point, 2 runs (6 atoms): 7 s (48 k-points) and 13 s (192 k-points) on 4 vCPUs (Intel Xeon).", "r²SCAN single point with band energies, 2 runs (6 atoms, 48 k-points): 7 s (bands at 4 k-points) and 18 s (bands at 78 k-points) on 4 vCPUs (Intel Xeon).", "r²SCAN+SOC single point with band energies (6 atoms, 48 k-points, with a search for the band edges over many further k-points): 10 s on 16 vCPUs (Intel Xeon).", "Together these used 5.7 vCPU-minutes."]}}